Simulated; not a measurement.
{"formula": "ScZrIn2", "space_group": "P4/mmm", "property": "surface energy and work function", "of": {"face": "(1 0 2)", "termination": "ScZrIn2, with ScZrIn2 at 2.57 Å beneath it as cut"}, "method": {"name": "r²SCAN on a slab", "program": "dft", "known_error": "In our r²SCAN tests on four faces of Fe and Ni, work functions were 0.25 to 1.0 eV too low, and Fe's mean surface energy matched measurement; other magnets' are untested."}, "notes": ["The slab was started in the crystal's magnetic order, and no other was tried at the face.", "The surface stress is rough: in our test on one face of a metal, it went from 0.8 to 1.9 N/m with the mesh and the thickness.", "The moments are sizes, for each element's outermost atoms, however deep those lie. Each is within a sphere whose radius is about 0.4 of its atom's shortest bond, so a change in that bond at the face changes the value by that alone.", "The slab is bare and stoichiometric. A learned potential (PET-OMat) chose its cut and starting positions, from which r²SCAN relaxed it. A reconstruction may have been missed, and no other thickness was tried.", "The remaining notes are on the crystal's structure and ground state.", "r²SCAN can give a metal moments that are too large, or that the real one lacks, and can choose the wrong order."], "caution": "The crystal's structure or ground state is in some doubt; see the notes after the results.", "structure": {"cell": {"a": 3.16, "c": 8.842}, "sites": [["Sc", "1a", 0, 0, 0], ["Zr", "1b", 0, 0, 0.5], ["In", "2h", 0.5, 0.5, 0.2495]], "relaxed_in": "r²SCAN", "starting_structure": "a calculated one from the Alexandria database", "slab": {"atoms": 16, "thickness_A": 10.3, "surface_cell": {"a": 3.16, "b": 10.87, "gamma": 90.0}}}, "values": {"surface_energy_J_per_m2": 1.21, "work_function_eV": 4.03, "tensile_surface_stress_averaged_over_directions_N_per_m": 1.4, "outer_atoms_move_out_from_slab_middle_A": {"In": 0.11, "Sc": 0.03, "Zr": -0.15}, "moment_within_spheres_of_topmost_atoms_μB": {"Sc": 0.42}, "their_moment_within_spheres_in_the_crystal_μB": {"Sc": 0.43}}, "ground_state": {"method": "r²SCAN", "program": "dft", "energy_above_hull_meV_per_atom": 2, "magnetic_order": "ferromagnetic", "kind_of_order_is_decided_in_this_method": false}, "notes_on_the_results": {"notes": ["The cut breaks 11.6 Sc–In (3.14 Å), 11.6 Zr–In (3.15 Å), 5.8 In–In (3.16 Å), 2.9 Sc–Sc (3.16 Å) and 2.9 Zr–Zr (3.16 Å) bonds per nm², for the two new faces together.", "The remaining notes are on the crystal's structure and ground state.", "The magnetic order is undecided, since the lowest states are too close to rank with confidence."]}, "run_times": {"this_property": ["The learned potential PET-OMat, first guess at the structure, which DFT may not use (4 atoms): 10 s on 4 vCPUs (AMD EPYC).", "The learned potential PET-OMat, screening and relaxations of candidate slabs, 3 runs (at most 96 atoms): from 21 s (1 face) to 1.8 min (14 faces) on 16 vCPUs (AMD EPYC), summing to 2.6 min.", "r²SCAN relaxation in a fixed cell, 5 runs (spin-polarised, cell with vacuum): from 30 s (16 atoms, 60 k-points, 4 steps) to 1.7 min (16 atoms, 48 k-points, 5 steps) on 16 vCPUs, summing to 4.1 min.", "r²SCAN single point, 3 runs (16 atoms, spin-polarised, cell with vacuum): from 28 s (90 k-points) to 2.6 min (126 k-points) on 16 vCPUs, summing to 3.7 min.", "r²SCAN single point, 5 runs (spin-polarised): from 23 s (4 atoms, 2,592 k-points) to 55 s (8 atoms, 324 k-points, cell with vacuum) on 4 vCPUs (AMD EPYC), summing to 3.4 min.", "Together these used 3.0 vCPU-hours.", "These runs were for 4 cuts of its faces together."]}}